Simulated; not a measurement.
{"material": "amorphous Si₄₉C₂₃N₁₉H₉ at 2.643 g/cm³", "nominal_atomic_percent": {"C": 23.0, "H": 9.0, "N": 19.0, "Si": 49.0}, "how_its_cells_were_made": "Learned potentials (NEPs) cooled 6 melts of about 107 atoms (starting temperature 3600 to 4000 K) at 8.2 to 35 K/ps, at the stated density. Of several coolings of each, the amorphous one of lowest energy was annealed by the learned potential PET-MAD. The amorphous ones were 1 from NEP89 and 5 from the NEP fitted to PBEsol. VASP, in r²SCAN+rVV10 without spin, then relaxed each glass's atoms at 0 K. Springs hindered gas molecules from forming while it was hot. The density is an input. So fast a quench leaves far more dangling bonds than a real film has, and the composition may really crystallise or unmix.", "cell": "Number 2 of 6. One cell's values scatter about the glass's.", "atoms_in_the_cell": {"C": 25, "H": 9, "N": 21, "Si": 53}, "structure": {"method": "A learned potential's quench, last relaxed in r²SCAN+rVV10 by our DFT code.", "cubic_cell_side_angstrom": 10.954, "positions_angstrom": {"C": [[2.05, 10.75, 10.86], [4.58, 0.44, 1.33], [8.04, 4.85, 0.17], [8.84, 10.58, 6.59], [6.22, 1.28, 7.13], [4.13, 0.23, 9.01], [0.04, 4.94, 0.71], [2.08, 4.67, 9.32], [5.63, 3.69, 1.39], [9.95, 3.84, 8.65], [10.11, 6.46, 3.3], [8.82, 7.81, 1.31], [8.78, 0.8, 3.59], [0.14, 1.09, 4.88], [3.93, 9.9, 4.36], [6.27, 9.31, 7.86], [8.91, 2.1, 0.48], [0.76, 10.88, 7.75], [0.84, 7.97, 0.89], [3.1, 5.8, 1.24], [2.95, 2.95, 0.28], [0.53, 1.86, 1.84], [9.73, 9.23, 9.57], [8.71, 7.73, 6.98], [9.38, 3.57, 3.18]], "H": [[7.67, 7.67, 3.86], [6.68, 6.52, 5.57], [0.96, 5.94, 7.26], [2.64, 3.84, 3.88], [1.14, 5.36, 4.97], [6.33, 3.58, 5.5], [7.59, 5.46, 3.61], [5.59, 6.84, 8.44], [4.08, 6.21, 5.37]], "N": [[4.1, 2.88, 8.2], [5.08, 8.98, 10.67], [6.14, 9.25, 2.45], [10.21, 10.39, 1.21], [6.42, 2.15, 9.94], [5.9, 6.69, 1.22], [1.86, 7.49, 3.52], [7.51, 10.58, 0.35], [4.07, 2.28, 5.34], [0.59, 2.14, 9.81], [1.77, 10.35, 2.74], [1.61, 2.75, 7.04], [3.63, 8.6, 1.85], [7.37, 5.01, 7.64], [8.84, 1.03, 8.91], [9.79, 9.03, 4.38], [10.04, 6.64, 9.59], [7.4, 7.49, 9.86], [8.78, 2.51, 6.24], [9.04, 5.14, 5.74], [5.21, 4.66, 9.71]], "Si": [[2.41, 7.37, 1.82], [2.07, 8.24, 8.6], [7.52, 6.67, 0.49], [8.86, 7.71, 8.88], [9.67, 10.67, 4.84], [9.51, 2.22, 4.55], [3.94, 5.37, 6.6], [0.17, 3.74, 2.33], [3.3, 3.16, 6.68], [0.92, 9.84, 1.16], [5.22, 8.28, 1.33], [6.9, 0.87, 3.73], [9.92, 10.55, 8.24], [9.01, 5.15, 3.99], [1.94, 4.73, 0.31], [5.1, 10.6, 7.47], [1.28, 1.12, 6.4], [6.09, 8.48, 9.38], [7.85, 6.21, 6.42], [3.25, 2.49, 3.77], [8.27, 3.52, 1.58], [2.12, 9.04, 4.24], [3.59, 10.22, 2.55], [8.99, 7.94, 3.25], [5.72, 5.34, 8.15], [9.85, 2.32, 9.75], [8.81, 4.04, 7.09], [9.81, 1.02, 1.79], [3.3, 10.64, 6.01], [1.32, 9.3, 6.67], [7.73, 1.11, 10.42], [3.64, 3.75, 9.62], [5.26, 1.73, 8.65], [6.34, 10.83, 1.73], [10.48, 6.73, 1.49], [0.9, 3.38, 8.57], [7.53, 9.17, 6.55], [0.6, 6.63, 4.42], [1.58, 1.66, 0.22], [6.38, 3.81, 10.68], [2.23, 10.56, 8.98], [5.92, 9.67, 4.25], [2.24, 6.03, 8.04], [5.83, 2.17, 5.48], [4.82, 5.35, 1.33], [0.24, 7.95, 9.96], [8.98, 9.48, 0.36], [4.26, 2.39, 1.59], [8.07, 1.18, 7.15], [4.05, 10.5, 10.72], [1.32, 1.11, 3.38], [9.78, 5.03, 10.18], [10.38, 8.13, 5.87]]}}, "density": {"method": "It's an input.", "g_per_cm3": 2.64}, "pressure": {"method": "The static pressure at that density, in r²SCAN+rVV10 by our DFT code.", "known_error": "It was within 1.5 GPa of VASP's in 19 films. It depends on the quench, and isn't a prediction of a deposited film's stress.", "gpa": -5.6}, "thermal_conductivity": {"method": "Calculated by the harmonic theory of Allen and Feldman, in r²SCAN+rVV10 without spin, by our plane-wave PAW DFT code. That relaxed the cell's atoms again at its volume, to 0.003 eV/Å, and found its force constants by perturbation theory, at 500 eV and the k-point (¼, ¼, ¼). They were interpolated to 4×4×4 wavevectors, with the long-ranged forces of the Born charges. A mode's diffusivity sums its couplings to the others by the heat flux, and we gave that sum's delta function a Gaussian's standard deviation of 1.6 meV, which is four spacings of the lower half of the modes. The modes have Bose–Einstein statistics, and the structure is frozen at every temperature. Anharmonicity, the long free paths of sound waves, any electrons' heat and a film's interfaces are left out.", "known_error": "It failed its check, and can read far too low. For 17 films of silicon nitride, silicon and carbon at room temperature, it gave a median 0.7 of the measured value, and 0.4 to 1.0 for eight in ten. It told them apart no better than one constant does. Hydrogenated silicon came out at a third of the measured value, and a bulk diamond-like carbon at under a tenth. Three carbon films read 0.8 to 1.5 at room temperature, and 0.4 to 0.9 at 100 K.", "cautions": ["Some of these results are doubtful; see the notes after them."], "at_300_k_w_per_m_k": 1.08, "along_x_y_and_z_at_300_k_w_per_m_k": [1.13, 1.08, 1.04], "by_temperature_w_per_m_k": {"100 K": 0.424, "150 K": 0.677, "200 K": 0.86, "250 K": 0.99, "300 K": 1.08, "400 K": 1.2, "500 K": 1.27, "600 K": 1.31}, "notes_on_the_results": {"cautions": ["In this cell, halving or doubling the Gaussian changes the value at 100 K by 15%."]}}, "dielectric_response": {"method": "Perturbation theory in r²SCAN+rVV10 by our DFT code, on a shifted 2×2×2 mesh, with the ions' part from the harmonic modes at Γ. One soft mode can dominate that part in a cell.", "known_error": "These weren't checked against measurements, and defect levels in a quenched cell's gap can inflate them. In 16 cells the electronic constant was a median 7% above that of a method in VASP, and the static one 11%.", "electronic_dielectric_constant": 7.32, "static_dielectric_constant": 13.1, "mean_born_charges_e": {"C": -2.61, "H": -0.57, "N": -2.98, "Si": 2.51}}, "run_times": ["r²SCAN+rVV10 relaxation, perturbation theory with a field and Allen–Feldman sums in our DFT code (108 atoms): 659 s on 16 vCPUs (AMD EPYC)."]}